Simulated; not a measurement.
{"formula": "AlN", "crystal": "AlN", "space_group": "P6_3mc", "property": "how much a point defect lowers the lattice thermal conductivity", "of": {"defect": "B on N's site", "site": "2b (0.3333, 0.6667, 0.3833)", "charge": 4, "unpaired_electrons": 0, "guest's_distance_from_that_site_in_r²SCAN_Å": 1.87, "masses_amu": {"B": 10.8, "N": 14.0}, "1e20_per_cm3_as_percent_of_the_atoms": 0.1}, "series": ["Defects on N's site in AlN, at a charge of +4, as scatterers of heat", "B on N's site in AlN, at each charge, as a scatterer of heat", "B on N's site in different crystals, at a charge of +4, as a scatterer of heat"], "method": {"programs": "VASP 6.6.1 for the forces, phono3py 4.13 for three-phonon scattering and the Boltzmann equation, FourPhonon 1.3 for four-phonon scattering, and our own scripts for the sum over the three lowest branches, isotope scattering (by Tamura's formula), relaxations, force constants and T-matrix", "steps": ["The defect's spin and starting structure were taken from a separate search of ours in VASP, among several structures. By that search's energies in r²SCAN, set against HSE06's band edges, this is its stable charge for Fermi levels from 0 to 1.17 eV above the valence-band top, in a gap of 5.6 eV.", "It was relaxed in r²SCAN in supercells of 72 and 192 sites, and from r²SCAN's structure in HSE06 and in PBEsol in 72, each at that method's own lattice constants, in a uniform background charge. Since one k-point can distort a defect in the small supercell, r²SCAN relaxed it there with 3 symmetric ones, and the force that one alone then leaves was taken out of the other two methods' relaxations. Its distances and stretching constants are given for the large supercell in r²SCAN, and for the small one in the other two.", "In each of those, force constants were calculated for the guest and its first neighbours, and for any far-moved or spin-bearing atoms and their neighbours, by moves of ±0.02 Å, with symmetry used for equivalent atoms. In r²SCAN's small supercell that was done for the nearest 22 atoms, out to about the second neighbours, and every method takes the outer ones' part from there. HSE06 and PBEsol take the change from the small supercell to the large one from r²SCAN. Further out, to about 9 Å, the change in the force constants comes from the defect's strain and the pure crystal's third-order constants.", "Each phonon's rate of scattering is the T-matrix's, which holds to all orders for one defect in an endless crystal (after Mingo and others, 2010). It's averaged over the defect's orientations, multiplied by the concentration, and added to the phonon's other rates. A rate that is given for a frequency is a weighted mean over the phonons within about 12% of it, each scaled to it as the fourth power (or within about 20% and as the square, for the pure crystal's). So near a sharp resonance it can be far from the rate at that very frequency. Mass and bonds interfere, so their separate parts don't add up to the whole. A resonance here is a frequency at which one scattering channel's phase shift rises through an odd multiple of π/2, where that channel scatters as strongly as it can. It may be sharp or very broad, and is counted only if the shift goes on by at least 0.1π before it falls back. The shifts are found with the crystal's spectrum smoothed over about 0.2% of its highest frequency, so a resonance that needs a sharper feature of that spectrum, such as a flat band's edge, isn't counted. In 200 tests on coarser grids of frequencies and wavevectors, 96% gave the same result within 3%. In the others the lowest resonance moved by up to 60%, or was found on only one grid.", "The pure crystal was relaxed in each method, at 0 K and with no thermal expansion. HSE06's was relaxed in r²SCAN with the hybrid's change in the forces and stress added, as found in a supercell of 72 atoms.", "Its harmonic force constants come from moving each atom by ±0.02 Å, in r²SCAN in a supercell of 192 atoms. HSE06's and PBEsol's are those, plus the method's own difference from r²SCAN in 72 atoms. Each supercell has one k-point, away from Γ, and a cutoff of 420 eV. The dipoles' long-range part has VASP's Born charges in PBEsol, and the electronic permittivity in r²SCAN from our DFT code. It's multiplied by 1.01 in HSE06 and 0.92 in PBEsol, as fitted to their distant force constants.", "Its third- and fourth-order constants were fitted to the forces in small, randomly shaken supercells, in r²SCAN and in PBEsol. HSE06 has no fit of its own. It takes r²SCAN's, with the third order multiplied by 0.99, the ratio of the two methods' cubic forces in one shaken supercell.", "The conductivity is the lattice's alone, with three-phonon, four-phonon and natural isotope scattering, and is a mean over directions unless one is named. Relaxation times were summed over a mesh of 10,625 wavevectors, except in the three lowest branches, which our own script summed over 6,000 distinct ones that crowd towards Γ. There the three- and four-phonon rates are interpolated, with the three-phonon ones near Γ calculated on meshes two and four times as fine. For longer waves than were calculated, both are taken to fall as the square of the frequency. What the full solution of the Boltzmann equation adds to the relaxation times' result was taken from a mesh of 2,025 wavevectors, and the tunnelling between branches was added."], "known_error": "This method missed our pass mark against measurements at 300 K. For 11 impurities that give few free carriers, r²SCAN's added thermal resistivity is typically off by a factor of 1.6, either way, where the mark was 1.5. The worst three are off by 2.5 to 3, and the conductivity itself typically by 22%. Of 21 pairs of their samples that differ clearly, 15 are in the right order. A twelfth impurity gave no result. It's much worse for dopants that give free carriers. For five in Si, 3C-SiC and GaN, the measured added resistivity is typically four times r²SCAN's, and can be far more, probably because the carriers' own scattering is left out. So these values aren't those of a crystal with that many free carriers. The change in the force constants is cut off beyond the nearest atoms, in every method alike. Against r²SCAN's own forces for a frozen sound wave, on ten dopants, that put the bonds' part of the scattering off by about 10% in the middle of the acoustic band, and by a typical factor of 1.5 (2.7 at worst) at the lowest frequencies tested, either way. Against published calculations of 12 defects, r²SCAN's added resistivity is within 40% for nine. For three shallow dopants it's about two to four times smaller than theirs, which we haven't explained."}, "results": {"r²SCAN": {"mean_conductivity_at_300_K_without_free_carriers_W_per_m_K": {"pure": 339, "1e17 per cm³": 337, "1e18 per cm³": 324, "1e19 per cm³": 245, "1e20 per cm³": 106, "1e21 per cm³": 33.4}, "defects_per_cm3_that_lower_it_by": {"a tenth": 2.5e+18, "half": 3.3e+19}, "with_1e20_defects_per_cm3": {"fall_at_300_K_percent": 69, "added_thermal_resistivity_at_300_K_m_K_per_kW": 6.5, "conductivity_at_300_K_with_part_of_the_scattering_W_per_m_K": {"the change of mass alone": 337, "the change of the bonds alone": 105}, "other_conductivities_W_per_m_K": {"across c, at 300 K": {"pure": 347, "with_defects": 108}, "along c, at 300 K": {"pure": 324, "with_defects": 102}, "at 200 K": {"pure": 724, "with_defects": 149}, "at 400 K": {"pure": 219, "with_defects": 85.6}, "at 600 K": {"pure": 129, "with_defects": 63.9}, "with boundaries that limit free paths to 20 nm, at 300 K": {"pure": 36.8, "with_defects": 21.7}, "with boundaries that limit free paths to 100 nm, at 300 K": {"pure": 103, "with_defects": 37.5}, "with boundaries that limit free paths to 1000 nm, at 300 K": {"pure": 227, "with_defects": 61.0}}, "below_which_half_of_the_heat_is_carried_by_relaxation_times_at_300_K": {"frequency_THz": {"pure": 5.4}, "free_path_nm": {"pure": 280}}, "mean_scattering_rates_of_phonons_at_300_K_per_ns": {"2 THz": {"by_the_defects": 1.6, "by_their_mass_alone": 0.0015, "by_their_bonds_alone": 1.7, "in_the_pure_crystal": 3.2}, "3 THz": {"by_the_defects": 10, "by_their_mass_alone": 0.0076, "by_their_bonds_alone": 10, "in_the_pure_crystal": 7.0}, "4 THz": {"by_the_defects": 84, "by_their_mass_alone": 0.024, "by_their_bonds_alone": 86, "in_the_pure_crystal": 13}, "6 THz": {"by_the_defects": 270, "by_their_mass_alone": 0.13, "by_their_bonds_alone": 270, "in_the_pure_crystal": 32}, "8 THz": {"by_the_defects": 260, "by_their_mass_alone": 0.63, "by_their_bonds_alone": 260, "in_the_pure_crystal": 63}, "12 THz": {"by_the_defects": 260, "by_their_mass_alone": 0.42, "by_their_bonds_alone": 260, "in_the_pure_crystal": 150}}}, "lowest_resonance": {"frequency_THz": 4.4}, "the_guest's_neighbours": [{"to": "2 N", "distance_Å": 1.49, "stretching_constant_eV_per_Å2": 16.0}, {"to": "2 Al", "distance_Å": 2.14, "stretching_constant_eV_per_Å2": 7.8}, {"to": "1 Al", "distance_Å": 2.16, "stretching_constant_eV_per_Å2": 8.4}, {"to": "1 Al", "distance_Å": 3.08, "stretching_constant_eV_per_Å2": 0.0}, {"to": "1 Al", "distance_Å": 4.08, "stretching_constant_eV_per_Å2": 1.6}], "N's_neighbours_in_the_pure_crystal": [{"to": "3 Al", "distance_Å": 1.89, "stretching_constant_eV_per_Å2": 9.0}, {"to": "1 Al", "distance_Å": 1.9, "stretching_constant_eV_per_Å2": 8.2}], "principal_stiffnesses_against_moving_that_atom_alone_eV_per_Å2": {"B": [10.4, 23.6, 31.3], "N in the pure crystal": [21.3, 22.4, 22.4]}}, "HSE06": {"mean_conductivity_at_300_K_without_free_carriers_W_per_m_K": {"pure": 334, "1e17 per cm³": 333, "1e18 per cm³": 320, "1e19 per cm³": 245, "1e20 per cm³": 108, "1e21 per cm³": 34.3}, "defects_per_cm3_that_lower_it_by": {"a tenth": 2.6e+18, "half": 3.5e+19}, "with_1e20_defects_per_cm3": {"fall_at_300_K_percent": 68, "added_thermal_resistivity_at_300_K_m_K_per_kW": 6.3, "conductivity_at_300_K_with_part_of_the_scattering_W_per_m_K": {"the change of mass alone": 332, "the change of the bonds alone": 107}, "other_conductivities_W_per_m_K": {"across c, at 300 K": {"pure": 342, "with_defects": 111}, "along c, at 300 K": {"pure": 320, "with_defects": 103}, "at 200 K": {"pure": 712, "with_defects": 152}, "at 400 K": {"pure": 216, "with_defects": 86.9}, "at 600 K": {"pure": 127, "with_defects": 64.6}, "with boundaries that limit free paths to 20 nm, at 300 K": {"pure": 36.8, "with_defects": 21.7}, "with boundaries that limit free paths to 100 nm, at 300 K": {"pure": 102, "with_defects": 37.8}, "with boundaries that limit free paths to 1000 nm, at 300 K": {"pure": 224, "with_defects": 62.0}}, "below_which_half_of_the_heat_is_carried_by_relaxation_times_at_300_K": {"frequency_THz": {"pure": 5.3}, "free_path_nm": {"pure": 280}}, "mean_scattering_rates_of_phonons_at_300_K_per_ns": {"2 THz": {"by_the_defects": 1.6, "by_their_mass_alone": 0.0016, "by_their_bonds_alone": 1.6, "in_the_pure_crystal": 3.3}, "3 THz": {"by_the_defects": 9.7, "by_their_mass_alone": 0.0077, "by_their_bonds_alone": 9.9, "in_the_pure_crystal": 7.1}, "4 THz": {"by_the_defects": 64, "by_their_mass_alone": 0.024, "by_their_bonds_alone": 66, "in_the_pure_crystal": 14}, "6 THz": {"by_the_defects": 270, "by_their_mass_alone": 0.13, "by_their_bonds_alone": 270, "in_the_pure_crystal": 32}, "8 THz": {"by_the_defects": 260, "by_their_mass_alone": 0.62, "by_their_bonds_alone": 260, "in_the_pure_crystal": 65}, "12 THz": {"by_the_defects": 250, "by_their_mass_alone": 0.4, "by_their_bonds_alone": 250, "in_the_pure_crystal": 150}}}, "lowest_resonance": {"frequency_THz": 4.5}, "the_guest's_neighbours": [{"to": "2 N", "distance_Å": 1.48, "stretching_constant_eV_per_Å2": 17.0}, {"to": "2 Al", "distance_Å": 2.14, "stretching_constant_eV_per_Å2": 7.7}, {"to": "1 Al", "distance_Å": 2.15, "stretching_constant_eV_per_Å2": 8.7}, {"to": "1 Al", "distance_Å": 2.97, "stretching_constant_eV_per_Å2": 0.1}, {"to": "1 Al"}], "N's_neighbours_in_the_pure_crystal": [{"to": "3 Al", "distance_Å": 1.89, "stretching_constant_eV_per_Å2": 8.8}, {"to": "1 Al", "distance_Å": 1.9, "stretching_constant_eV_per_Å2": 7.9}], "principal_stiffnesses_against_moving_that_atom_alone_eV_per_Å2": {"B": [10.8, 24.4, 33.1], "N in the pure crystal": [21.2, 22.4, 22.4]}}, "PBEsol": {"mean_conductivity_at_300_K_without_free_carriers_W_per_m_K": {"pure": 308, "1e17 per cm³": 307, "1e18 per cm³": 294, "1e19 per cm³": 222, "1e20 per cm³": 94.3, "1e21 per cm³": 29.3}, "defects_per_cm3_that_lower_it_by": {"a tenth": 2.5e+18, "half": 3.2e+19}, "with_1e20_defects_per_cm3": {"fall_at_300_K_percent": 69, "added_thermal_resistivity_at_300_K_m_K_per_kW": 7.4, "conductivity_at_300_K_with_part_of_the_scattering_W_per_m_K": {"the change of mass alone": 306, "the change of the bonds alone": 93.7}, "other_conductivities_W_per_m_K": {"across c, at 300 K": {"pure": 314, "with_defects": 96.1}, "along c, at 300 K": {"pure": 297, "with_defects": 90.8}, "at 200 K": {"pure": 644, "with_defects": 129}, "at 400 K": {"pure": 201, "with_defects": 77.1}, "at 600 K": {"pure": 118, "with_defects": 58.1}, "with boundaries that limit free paths to 20 nm, at 300 K": {"pure": 35.5, "with_defects": 20.9}, "with boundaries that limit free paths to 100 nm, at 300 K": {"pure": 97.6, "with_defects": 35.7}, "with boundaries that limit free paths to 1000 nm, at 300 K": {"pure": 211, "with_defects": 56.8}}, "below_which_half_of_the_heat_is_carried_by_relaxation_times_at_300_K": {"frequency_THz": {"pure": 5.2}, "free_path_nm": {"pure": 260}}, "mean_scattering_rates_of_phonons_at_300_K_per_ns": {"2 THz": {"by_the_defects": 2.1, "by_their_mass_alone": 0.0018, "by_their_bonds_alone": 2.2, "in_the_pure_crystal": 3.7}, "3 THz": {"by_the_defects": 14, "by_their_mass_alone": 0.0089, "by_their_bonds_alone": 14, "in_the_pure_crystal": 7.8}, "4 THz": {"by_the_defects": 100, "by_their_mass_alone": 0.028, "by_their_bonds_alone": 110, "in_the_pure_crystal": 15}, "6 THz": {"by_the_defects": 280, "by_their_mass_alone": 0.16, "by_their_bonds_alone": 280, "in_the_pure_crystal": 36}, "8 THz": {"by_the_defects": 250, "by_their_mass_alone": 0.62, "by_their_bonds_alone": 260, "in_the_pure_crystal": 70}, "12 THz": {"by_the_defects": 230, "by_their_mass_alone": 0.4, "by_their_bonds_alone": 220, "in_the_pure_crystal": 180}}}, "lowest_resonance": {"frequency_THz": 4.4}, "the_guest's_neighbours": [{"to": "2 N", "distance_Å": 1.49, "stretching_constant_eV_per_Å2": 16.2}, {"to": "2 Al", "distance_Å": 2.17, "stretching_constant_eV_per_Å2": 6.9}, {"to": "1 Al", "distance_Å": 2.17, "stretching_constant_eV_per_Å2": 8.2}, {"to": "1 Al", "distance_Å": 2.88, "stretching_constant_eV_per_Å2": 0.1}, {"to": "1 Al"}], "N's_neighbours_in_the_pure_crystal": [{"to": "3 Al", "distance_Å": 1.89, "stretching_constant_eV_per_Å2": 8.8}, {"to": "1 Al", "distance_Å": 1.9, "stretching_constant_eV_per_Å2": 7.9}], "principal_stiffnesses_against_moving_that_atom_alone_eV_per_Å2": {"B": [9.2, 21.6, 31.7], "N in the pure crystal": [19.9, 21.1, 21.1]}}}, "structure": {"host": {"cell_in_Å": {"r²SCAN": {"a": 3.105, "c": 4.976}, "HSE06": {"a": 3.104, "c": 4.975}, "PBEsol": {"a": 3.113, "c": 4.982}}, "sites_in_r²SCAN": [["Al", "2b", 0.3333, 0.6667, 0.0017], ["N", "2b", 0.3333, 0.6667, 0.3833]], "starting_structure": "a measured one from the Crystallography Open Database"}, "the_guest's_place_in_r²SCAN_as_fractions_of_the_cell": [0.027, 0.013, 0.357], "nearby_atoms_in_r²SCAN_in_Å_from_the_guest_with_x_along_a_and_y_in_the_plane_of_a_and_b": [["B", 0.0, 0.0, 0.0], ["N", 1.28, -0.75, 0.08], ["N", -0.01, 1.48, 0.08], ["Al", -0.04, -1.96, 0.85], ["Al", -1.71, 0.95, 0.85], ["Al", 1.72, 0.99, 0.87], ["Al", 1.5, -0.92, -1.96], ["Al", -0.04, 1.76, -1.96], ["N", 1.52, 0.88, -2.41], ["N", -0.03, -1.84, -2.41], ["N", -1.61, 0.89, -2.41], ["Al", -1.62, -0.93, -2.44], ["N", 1.51, 0.88, 2.67], ["N", -0.07, -1.83, 2.67], ["N", -1.62, 0.85, 2.67]]}, "notes": {"on all the methods": ["These values are for this defect alone, spread at random, with no clusters or precipitates. The higher concentrations may be far more than the crystal can dissolve.", "A charged defect comes with free carriers or with other defects that balance its charge, and their own scattering is left out, as is any heat that carriers conduct. For a shallow dopant, the free carriers can scatter more than the dopant does.", "The charge's pull on the ions is included only within the supercell. In 16 tests in r²SCAN, carrying it on to 11 Å by Coulomb's law typically raised the added resistivity by about 10% (from −4 to +21%), so it's probably a little low here, unless other charges screen that pull. The rates at the lowest frequencies typically rose by half, and at most nearly threefold, while some others fell. In 56 more tests it moved the lowest resonance by over 10% in about a tenth, and at most by a factor of two.", "In r²SCAN the guest has moved 1.9 Å off the site of the N that it replaces, so it isn't a plain substitution, and is more like an interstitial beside a vacancy.", "Spin–orbit coupling is left out.", "In r²SCAN, the added resistivity at 1e20 per cm³ changes by 2.3% without the finest mesh of wavevectors, by relaxation times, and by 1% if the second neighbours' own force constants come from the strain alone.", "The pure crystal's own force constants and scattering rates were calculated once beforehand, in 203 core-hours, which the runs below leave out.", "VASP prints its BRMIX warning once in a charged cell's first, rough run, since that starts from neutral atoms' density. That one is harmless."]}, "run_times": ["r²SCAN relaxation in VASP, 3 runs (72 to 192 atoms): 311 to 1,653 s each on 32 vCPUs (AMD EPYC).", "r²SCAN relaxation in VASP (72 atoms): 65 s on 16 vCPUs (AMD EPYC).", "r²SCAN force constants in VASP, 2 runs (72 atoms): 552 to 2,066 s each on 16 vCPUs (AMD EPYC).", "the change in the force constants, and the supercell's stability, 8 runs: 2 s each on 4 vCPUs (AMD EPYC, Intel Xeon).", "r²SCAN force constants in VASP, 6 runs (192 atoms): 1,304 to 2,619 s each on 32 vCPUs (AMD EPYC, Intel Xeon).", "the change in the force constants, matched between the supercells, 3 runs: 2 to 3 s each on 4 vCPUs (AMD EPYC).", "the T-matrix, and the Boltzmann equation in phono3py, 3 runs: 225 to 251 s each on 16 vCPUs (Intel Xeon).", "the scattering's phase shifts, for any resonances, 3 runs: 64 to 81 s each on 16 vCPUs (AMD EPYC, Intel Xeon).", "HSE06 relaxation in VASP (72 atoms): 429 s on 16 vCPUs (AMD EPYC).", "HSE06 force constants in VASP, 2 runs (72 atoms): 2,620 to 2,702 s each on 16 vCPUs (AMD EPYC).", "PBEsol relaxation in VASP (72 atoms): 179 s on 16 vCPUs (Intel Xeon).", "PBEsol force constants in VASP (72 atoms): 718 s on 16 vCPUs (AMD EPYC)."]}